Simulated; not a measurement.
{"formula": "UTe2Br6", "space_group": "P-1", "property": "magnetic ground state among collinear orders", "method": {"name": "r²SCAN+rVV10", "program": "dft", "known_error": "On compounds of Ce, Yb and the actinides in our tests, it told rightly whether a magnet has a net moment or is an antiferromagnet in 29 of 41, and gave moments to 30 of 43 that have no magnetic order. Its competing phases and elements may have used any of our builds. Put on one zero, their energies agreed within 0.13 meV per atom in nine of ten, but about one magnetic run in fifty ended in another state."}, "notes": ["The moments are spins alone, and a site's is that within a sphere whose radius is about 0.4 of its atom's shortest bond.", "A label such as Br1 counts that element's sites, in the structure's order.", "The values with spin–orbit coupling rest on a further run, with no atom moved and the spins started along c. All the others leave it out. A small change in an actinide's spin doesn't show that the coupling matters little.", "A partly filled 5f shell has several states in r²SCAN, and a calculation can end in one that is up to 0.1 eV per atom above the lowest, with another gap and another ranking of the magnetic orders.", "The moments on uranium are the spins alone, without the orbital moment, which opposes the spin and is usually as large or larger. The real moments on uranium, and their order, may be quite different, or they may vanish.", "r²SCAN puts the filled 5f levels of uranium too high and the empty ones too low, so the real gap may be much wider than r²SCAN's, as it was by 1.5 to 2 eV in our tests of three dioxides.", "With spin–orbit coupling a gap in r²SCAN+rVV10 is usually too narrow, so it needn't be nearer the real one than the gap without."], "caution": "Some of these results are doubtful; see the notes after them.", "values": {"magnetic_order": "antiferromagnetic", "kind_of_order_is_decided_in_this_method": false, "net_moment_μB_per_formula_unit": 0.0, "site_moments_μB": {"U": [1.19, -1.19], "Br1": [0.03, -0.03], "Br2": [0.05, -0.05], "Br3": [0.04, -0.04], "Br4": [0.04, -0.04], "Br5": [0.04, -0.04], "Br6": [0.05, -0.05]}, "with_spin_orbit": {"sizes_of_spin_moments_μB": {"U": 1.09}}, "without_it_on_the_same_k_points": {"sizes_of_spin_moments_μB": {"U": 1.19}}, "list_of_orders": [{"order": "the ground state's order (spins opposed in all of the U–U pairs at 6.50 Å, 1/3 at 6.98 Å, all at 7.31 Å and all at 7.47 Å)", "energy_meV_per_magnetic_atom": -0.7}, {"order": "spins opposed in none of the U–U pairs at 6.50 Å, none at 6.98 Å, all at 7.31 Å and all at 7.47 Å", "energy_meV_per_magnetic_atom": -0.7}, {"order": "spins opposed in all of the U–U pairs at 6.50 Å, 2/3 at 6.98 Å, all at 7.31 Å and all at 7.47 Å", "energy_meV_per_magnetic_atom": -0.7}, {"order": "spins opposed in all of the U–U pairs at 6.50 Å, 1/3 at 6.98 Å, none at 7.31 Å and all at 7.47 Å", "energy_meV_per_magnetic_atom": -0.5}, {"order": "parallel spins", "energy_meV_per_magnetic_atom": 0}]}, "structure": {"cell": {"a": 6.979, "b": 7.632, "c": 12.096, "alpha": 81.13, "beta": 80.32, "gamma": 86.4}, "sites": [["U", "2i", 0.2128, 0.1683, 0.2008], ["Te", "2i", 0.2602, 0.6352, 0.4891], ["Te", "2i", 0.4024, 0.41, 0.6542], ["Br", "2i", 0.0434, 0.4873, 0.2505], ["Br", "2i", 0.1092, 0.2322, -0.0021], ["Br", "2i", 0.1206, -0.0065, 0.7142], ["Br", "2i", 0.3108, 0.1167, 0.4097], ["Br", "2i", 0.3854, 0.8517, 0.1614], ["Br", "2i", 0.5448, 0.3329, 0.1233]], "relaxed_in": "r²SCAN+rVV10", "starting_structure": "a guess, made by putting other elements into another crystal's structure, and relaxing or resizing it with learned potentials"}, "ground_state": {"method": "r²SCAN+rVV10", "program": "dft", "energy_above_hull_meV_per_atom": 0}, "notes_on_the_results": {"notes": ["By their coarse meshes of k-points, the list's energies can be several meV off.", "The lowest orders that were compared lie within 1 meV per magnetic atom of each other, so in this method the crystal would order only below about 10 K, if at all, unless other pairs of spins couple more strongly.", "The crystal's relaxation moved far from the starting structure.", "The magnetic order is undecided, since the lowest states are too close to rank with confidence. One of them has a net moment of 1.0 μB per formula unit, and the values are for another. Spins are opposed in all of the U–U pairs at 6.50 Å and in 1/3 at 6.98 Å. The spins form alternating (001) layers, 4.7 to 7.1 Å apart. With its spins parallel, the net moment is 1.00 μB per formula unit, which counts the spin outside the spheres too.", "This is the lowest state found from 22 collinear starts. The list's distances and energies, per U, are from rougher runs with fewer k-points, on the structure relaxed from parallel spins. With the full k-points, and relaxed only where that promised a gain, this state lies 0.7 meV per U below parallel spins. Relaxing this order promised next to no gain, so its structure is the one to which the parallel start relaxed. The list leaves out further states, from −0.5 up."]}}